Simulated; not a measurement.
{"material": "amorphous SiO₂/largely crystalline HfO₂ with an oxide layer of 75% W and 25% Yb", "family": "dipole layers between amorphous silica and largely crystalline hafnia", "design": {"dopant": "W", "codopant": "Yb", "share": 25}, "added_cations_1e14_per_cm2": {"W": 5.44, "Yb": 1.81}, "method": "Learned potentials made this structure. NEP89 quenched the two films, and PET-MAD relaxed them, and then, with every mass set to 25 u, melted the middle of the stack at 5000 K, held it at 3200 K for 4.5 ps, cooled it to 1400 K in 9 ps and then to 100 K, and relaxed it. r²SCAN in VASP at 420 eV (PAW, Γ point, dipole correction) then relaxed it for up to 12 steps, towards 0.12 eV/Å. Atoms tagged 0 stayed where the potentials put them, and those tagged 2 moved as one body. A threshold shift is the vacuum step of a blank, which is the same stack with a layer of HfO₂, less this stack's. The learned potential is poor for open 4f shells, so it melted Lu in place of Yb, and only the DFT relaxation tells the two apart. There Yb is trivalent, with its 4f electrons held in the core, so their levels are left out of the gap. Our DFT code has no PAW file of Eu, Gd or Yb with 4f in the core, so VASP calculated these cells. The undoped ones are our DFT code's.", "check_against_measurements": "This method missed its check: for six elements, differences between mean shifts were 0.32 V off, where 0.25 was allowed and predicting no change gives 0.44. That supports a large change's direction, and not its size. The other quantities are unchecked. No measured shift was compared for W. No measured shift was compared for Yb.", "limits": "There is no silicon channel, gate metal or fixed charge, and the layer was put at the interface by hand. The potentials have no explicit long-range electrostatics. PET-MAD's energies favour large dipoles more than r²SCAN's do, so it probably exaggerates differences between layers. The slab's free faces can set its gap. The melt's height is fixed by an assumed volume for each oxide, which the added thickness mostly repeats.", "note": "This is one small glass. Its step scatters from glass to glass by 0.6 to 1.2 V, depending on the layer, so only the mean of many is a prediction. A state's shares are of its weight inside VASP's PAW spheres, and another division would give other shares.", "zero_of_the_shifts": "The blank only adds HfO₂ to HfO₂, which should shift nothing, yet its vacuum step lies 0.26 ± 0.05 V from that of the stack with no layer, for an unknown cause. So the zero of these shifts is unsure by about that much, and those from the blank were mostly more negative than the measured ones. This layer's mean shift is negative from the blank and positive from the stack with no layer, so the calculation doesn't show which way it moves a threshold.", "threshold_shift_of_all_cells_V": {"mean": -0.183, "standard_error": 0.09, "cells": 126, "mean_from_the_stack_with_no_layer": 0.083}, "r2SCAN": {"vacuum_step_hafnia_less_silica_eV": 0.131, "slab_gap_eV": 2.026, "highest_filled_state_shares": {"O": 0.94, "Si": 0.0, "Hf": 0.06, "W": 0.0, "Yb": 0.0}, "lowest_empty_state_shares": {"O": 0.22, "Si": 0.0, "Hf": 0.04, "W": 0.74, "Yb": 0.0}, "threshold_shift_V": -1.138, "largest_force_left_eV_per_angstrom": 0.134, "dopants": {"W": {"effective_coordination_number": 4.45, "oxygen_bond_angstrom": 1.839, "share_of_its_oxygens_on_Si": 0.04, "share_of_its_oxygens_on_Hf": 0.74}, "Yb": {"effective_coordination_number": 4.54, "oxygen_bond_angstrom": 2.171, "share_of_its_oxygens_on_Si": 0.22, "share_of_its_oxygens_on_Hf": 0.44}}, "Si_O_Si_bridges": 46, "oxygens_on_one_Si": 4, "O_O_bonds": 0}, "structure_from_the_learned_potentials": {"cell_angstrom": [10.5, 10.5, 30.0], "elements": "O Si O Si O O O O O O Si O Si O O O O Si O Si O O O Si O O Si O O O O Si Si Si O O Si O Si O O O O O O O Si Si Si O Si O Si Si O Si O O O O Si O Si Si O O O O O O Si O O Hf O O Hf Hf Hf Hf O Hf O O Hf O Hf Hf Hf Hf O Hf O O O Hf O O Hf Hf O O O O O O O O O O O Hf Hf O O O O O Hf O Hf Hf O Hf Hf O O O Hf O O O O O O O Hf O O O O O O O W O Yb O O O W W W O O O O O W O O O O O O O O O W O O O Yb", "tags": "01110011101001001010010001100110000011100011000111010000011110111111101121121222211212222111122112211222212212121121222121121112222112111112121111111111111111111111111111111", "positions_angstrom": [[3.092, 1.121, 7.421], [0.308, 8.628, 11.321], [5.493, 6.02, 9.323], [5.867, 9.046, 10.674], [2.183, 6.984, 5.63], [3.866, 6.94, 7.671], [1.746, 2.199, 9.428], [10.238, 8.137, 9.875], [2.872, 0.703, 11.346], [9.058, 6.115, 8.339], [2.821, 9.776, 10.557], [5.565, 9.463, 7.263], [1.804, 0.98, 8.387], [10.391, 5.698, 10.417], [3.583, 2.873, 5.607], [0.832, 9.074, 6.269], [8.832, 3.674, 10.522], [8.568, 6.41, 6.829], [2.012, 10.08, 9.188], [7.041, 9.083, 7.825], [3.903, 4.361, 7.904], [10.219, 7.766, 12.55], [1.005, 6.893, 7.942], [4.42, 4.039, 6.39], [9.868, 6.897, 5.94], [5.843, 7.605, 11.515], [6.952, 1.293, 11.664], [9.535, 0.22, 5.261], [8.294, 2.97, 7.89], [0.648, 2.079, 11.8], [4.326, 9.282, 10.264], [8.001, 0.454, 5.793], [0.483, 0.132, 5.995], [3.167, 1.306, 5.816], [6.786, 10.088, 5.056], [8.024, 4.979, 6.206], [3.434, 4.857, 11.473], [7.635, 5.86, 10.95], [9.064, 5.111, 11.173], [7.524, 7.674, 7.071], [7.779, 2.079, 5.615], [0.487, 0.898, 7.442], [6.881, 8.872, 9.414], [9.341, 5.302, 12.833], [7.997, 10.326, 7.323], [5.934, 3.531, 6.597], [3.774, 6.914, 6.026], [8.354, 2.519, 9.465], [2.092, 2.094, 11.006], [1.946, 8.638, 11.334], [7.532, 3.424, 6.539], [5.07, 5.069, 11.639], [3.947, 5.738, 8.777], [5.308, 9.598, 5.666], [4.627, 8.132, 5.315], [0.841, 7.464, 6.418], [4.285, 0.281, 5.249], [9.496, 1.388, 9.751], [6.459, 10.228, 11.576], [10.331, 10.13, 11.528], [9.872, 1.14, 11.326], [4.343, 5.45, 5.562], [10.361, 6.705, 9.12], [6.045, 6.086, 10.835], [6.962, 1.936, 10.126], [9.795, 6.747, 15.05], [3.093, 3.274, 11.375], [3.004, 5.619, 10.071], [8.516, 1.355, 12.17], [1.712, 0.873, 5.184], [9.271, 6.879, 13.493], [6.036, 2.021, 12.742], [3.755, 3.106, 22.938], [4.994, 7.377, 17.918], [3.998, 3.092, 14.553], [8.956, 8.352, 24.892], [3.109, 4.887, 14.584], [10.252, 3.101, 24.521], [2.341, 8.354, 23.42], [5.004, 3.102, 24.522], [6.476, 10.102, 23.13], [3.619, 10.179, 20.749], [2.423, 4.863, 21.295], [9.005, 6.601, 22.935], [6.444, 0.562, 19.513], [8.955, 1.354, 24.892], [10.252, 6.601, 24.52], [10.254, 10.1, 24.521], [7.589, 1.352, 23.417], [1.765, 3.109, 20.637], [2.737, 8.278, 21.123], [3.719, 0.278, 17.476], [5.943, 8.107, 15.945], [9.004, 10.1, 22.935], [3.706, 8.354, 24.896], [5.837, 7.467, 14.048], [2.152, 3.68, 18.758], [3.706, 4.858, 24.896], [2.34, 4.855, 23.421], [3.776, 6.358, 20.829], [10.428, 4.397, 17.135], [0.896, 4.852, 24.943], [3.706, 1.355, 24.895], [8.956, 4.853, 24.893], [1.227, 6.604, 23.132], [8.026, 2.834, 14.746], [9.006, 3.102, 22.934], [6.149, 8.351, 24.94], [2.712, 9.643, 18.932], [6.478, 3.101, 23.132], [4.337, 8.784, 13.71], [5.004, 10.101, 24.522], [6.24, 2.075, 14.735], [0.83, 6.02, 19.384], [6.148, 1.351, 24.943], [5.594, 9.433, 17.988], [1.227, 3.102, 23.133], [1.227, 10.104, 23.132], [7.59, 4.852, 23.417], [5.21, 7.611, 19.956], [2.339, 1.353, 23.421], [6.867, 6.423, 20.398], [7.312, 0.703, 17.484], [7.589, 8.352, 23.417], [1.507, 8.014, 19.244], [7.39, 1.648, 20.956], [5.322, 5.217, 20.793], [3.755, 10.103, 22.937], [5.003, 6.601, 24.521], [6.476, 6.601, 23.13], [3.756, 6.604, 22.936], [7.915, 4.949, 21.316], [7.669, 8.186, 21.281], [0.898, 8.352, 24.944], [7.815, 5.112, 16.194], [0.224, 8.632, 20.79], [8.47, 3.244, 20.578], [3.302, 8.904, 16.405], [3.172, 6.758, 18.783], [0.898, 1.351, 24.945], [10.376, 2.956, 20.323], [6.148, 4.85, 24.943], [2.51, 5.231, 16.489], [6.021, 3.07, 16.589], [10.101, 8.142, 16.517], [1.175, 3.677, 14.611], [2.251, 1.896, 14.732], [5.53, 10.004, 20.811], [0.937, 7.042, 17.166], [5.018, 5.456, 17.046], [2.793, 8.867, 14.655], [6.758, 9.916, 16.381], [1.365, 5.09, 17.878], [7.75, 7.337, 13.542], [4.5, 1.155, 19.123], [10.315, 8.856, 18.307], [2.644, 5.408, 12.717], [5.121, 0.523, 15.957], [9.057, 8.604, 20.13], [8.357, 8.781, 16.553], [7.467, 3.781, 18.839], [6.702, 6.359, 18.402], [8.292, 10.066, 19.477], [0.474, 9.301, 15.622], [2.463, 1.318, 21.214], [2.051, 7.319, 14.409], [2.374, 1.35, 16.676], [4.86, 5.9, 14.372], [6.613, 4.58, 17.346], [7.148, 0.095, 14.761], [8.785, 7.057, 19.342], [2.093, 10.361, 13.962], [9.594, 4.178, 15.049]]}, "structure_after_r2SCAN": {"cell_angstrom": [10.5, 10.5, 30.0], "elements": "O Si O Si O O O O O O Si O Si O O O O Si O Si O O O Si O O Si O O O O Si Si Si O O Si O Si O O O O O O O Si Si Si O Si O Si Si O Si O O O O Si O Si Si O O O O O O Si O O Hf O O Hf Hf Hf Hf O Hf O O Hf O Hf Hf Hf Hf O Hf O O O Hf O O Hf Hf O O O O O O O O O O O Hf Hf O O O O O Hf O Hf Hf O Hf Hf O O O Hf O O O O O O O Hf O O O O O O O W O Yb O O O W W W O O O O O W O O O O O O O O O W O O O Yb", "tags": "01110011101001001010010001100110000011100011000111010000011110111111101121121222211212222111122112211222212212121121222121121112222112111112121111111111111111111111111111111", "positions_angstrom": [[3.092, 1.121, 7.421], [0.368, 8.65, 11.285], [5.491, 6.043, 9.318], [5.89, 9.074, 10.668], [2.183, 6.984, 5.63], [3.866, 6.94, 7.671], [1.757, 2.214, 9.413], [10.264, 8.136, 9.86], [2.911, 0.73, 11.288], [9.058, 6.115, 8.339], [2.864, 9.794, 10.523], [5.565, 9.463, 7.263], [1.804, 0.98, 8.387], [10.389, 5.69, 10.411], [3.583, 2.873, 5.607], [0.832, 9.074, 6.269], [8.797, 3.7, 10.553], [8.568, 6.41, 6.829], [2.022, 10.078, 9.166], [7.041, 9.083, 7.825], [3.903, 4.361, 7.904], [10.305, 7.813, 12.528], [1.005, 6.893, 7.942], [4.42, 4.039, 6.39], [9.868, 6.897, 5.94], [5.839, 7.636, 11.506], [6.965, 1.315, 11.669], [9.535, 0.22, 5.261], [8.294, 2.97, 7.89], [0.672, 2.098, 11.794], [4.366, 9.316, 10.204], [8.001, 0.454, 5.793], [0.483, 0.132, 5.995], [3.167, 1.306, 5.816], [6.786, 10.088, 5.056], [8.024, 4.979, 6.206], [3.434, 4.886, 11.478], [7.632, 5.905, 10.94], [9.051, 5.145, 11.188], [7.524, 7.674, 7.071], [7.779, 2.079, 5.615], [0.487, 0.898, 7.442], [6.909, 8.888, 9.414], [9.333, 5.396, 12.829], [7.997, 10.326, 7.323], [5.934, 3.531, 6.597], [3.774, 6.914, 6.026], [8.362, 2.544, 9.474], [2.108, 2.115, 10.993], [2.007, 8.648, 11.298], [7.532, 3.424, 6.539], [5.072, 5.069, 11.61], [3.947, 5.738, 8.777], [5.308, 9.598, 5.666], [4.627, 8.132, 5.315], [0.841, 7.464, 6.418], [4.285, 0.281, 5.249], [9.534, 1.445, 9.743], [6.456, 10.252, 11.587], [10.402, 10.159, 11.452], [9.899, 1.158, 11.315], [4.343, 5.45, 5.562], [10.366, 6.696, 9.122], [6.042, 6.11, 10.836], [6.983, 1.924, 10.115], [9.838, 6.852, 15.012], [3.078, 3.304, 11.404], [2.994, 5.616, 10.058], [8.538, 1.328, 12.155], [1.712, 0.873, 5.184], [9.309, 6.982, 13.468], [6.063, 2.105, 12.713], [3.829, 3.338, 22.84], [5.056, 7.591, 17.869], [4.072, 3.321, 14.52], [9.029, 8.585, 24.794], [3.176, 5.114, 14.581], [10.326, 3.334, 24.422], [2.415, 8.586, 23.321], [5.078, 3.334, 24.424], [6.55, 10.334, 23.032], [3.703, 10.406, 20.682], [2.492, 5.101, 21.228], [9.078, 6.833, 22.836], [6.522, 0.836, 19.443], [9.029, 1.587, 24.794], [10.326, 6.833, 24.422], [10.327, 10.333, 24.423], [7.663, 1.584, 23.318], [1.827, 3.331, 20.64], [2.797, 8.505, 21.043], [3.801, 0.491, 17.422], [6.028, 8.311, 15.873], [9.078, 10.333, 22.837], [3.78, 8.587, 24.798], [5.91, 7.662, 13.991], [2.271, 3.897, 18.781], [3.78, 5.091, 24.798], [2.414, 5.087, 23.322], [3.837, 6.574, 20.766], [10.511, 4.526, 17.158], [0.97, 5.084, 24.844], [3.78, 1.587, 24.797], [9.03, 5.086, 24.795], [1.301, 6.836, 23.033], [8.041, 3.063, 14.68], [9.08, 3.334, 22.836], [6.223, 8.583, 24.842], [2.811, 9.865, 18.868], [6.551, 3.334, 23.033], [4.423, 8.982, 13.664], [5.077, 10.333, 24.423], [6.265, 2.295, 14.701], [0.898, 6.284, 19.352], [6.222, 1.584, 24.845], [5.673, 9.653, 17.916], [1.3, 3.334, 23.035], [1.301, 10.336, 23.034], [7.664, 5.084, 23.319], [5.267, 7.839, 19.905], [2.413, 1.586, 23.323], [6.918, 6.665, 20.368], [7.376, 0.944, 17.403], [7.663, 8.585, 23.319], [1.597, 8.254, 19.222], [7.474, 1.872, 20.909], [5.379, 5.447, 20.73], [3.829, 10.335, 22.839], [5.077, 6.833, 24.422], [6.55, 6.834, 23.032], [3.829, 6.837, 22.838], [7.974, 5.18, 21.227], [7.706, 8.447, 21.215], [0.972, 8.584, 24.846], [7.915, 5.289, 16.193], [0.304, 8.9, 20.712], [8.562, 3.467, 20.552], [3.418, 9.08, 16.376], [3.232, 6.98, 18.712], [0.972, 1.584, 24.846], [10.457, 3.19, 20.239], [6.222, 5.083, 24.844], [2.596, 5.38, 16.481], [6.042, 3.294, 16.537], [10.198, 8.328, 16.474], [1.251, 3.863, 14.599], [2.346, 2.088, 14.659], [5.608, 10.261, 20.707], [0.98, 7.166, 17.062], [5.105, 5.739, 16.928], [2.871, 9.037, 14.63], [6.835, 10.126, 16.313], [1.449, 5.277, 17.881], [7.814, 7.516, 13.465], [4.607, 1.409, 19.009], [10.448, 9.097, 18.208], [2.65, 5.493, 12.694], [5.167, 0.72, 15.871], [9.11, 8.876, 20.091], [8.455, 9.008, 16.441], [7.529, 3.943, 18.803], [6.735, 6.524, 18.395], [8.372, 10.336, 19.388], [0.63, 9.412, 15.502], [2.547, 1.536, 21.137], [2.22, 7.424, 14.393], [2.439, 1.515, 16.599], [4.928, 6.104, 14.249], [6.669, 4.786, 17.326], [7.233, 0.346, 14.706], [8.814, 7.349, 19.248], [2.193, 10.538, 13.893], [9.665, 4.352, 15.079]]}, "run_times": ["melt and quench of 2 cells with the learned potential PET-MAD, 64 runs (173 atoms): 2,274 to 6,916 s each on 4 vCPUs (AMD EPYC, Intel Xeon).", "r²SCAN relaxation in VASP, 128 runs (173 atoms): 1,358 to 14,206 s each on 16 vCPUs (AMD EPYC, Intel Xeon).", "HSE06 single point in VASP, 4 runs (173 atoms): 2,264 to 3,886 s each on 16 vCPUs (AMD EPYC, Intel Xeon)."]}